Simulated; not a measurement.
{"formula": "EuB3O6", "space_group": "C2/c", "property": "electronic permittivity and Born charges", "method": {"name": "HSE06 perturbation theory, with the ions held, on the structure from r²SCAN, in its magnetic order", "program": "dft", "known_error": "In our tests of HSE06 on 15 magnetic insulators, beside four in which it gave no value or didn't finish, the electronic permittivity was typically 6% from the measured one, and no crystal's mean error was much over 10%, except in two compounds of Eu, whose values were 20 and 51% too high."}, "notes": ["The indices and the reflectance, at normal incidence, hold well below the gap and above the vibrations, and the polarisability is by Clausius and Mossotti's relation. A single permittivity is a mean over directions, and the single index and the reflectance follow from the mean electronic permittivity. The principal indices are listed lowest first, and the birefringence is their spread.", "Tensors have x along a and y in the plane of a and b, and a Born tensor is that of the atom at its site's listed position, with a row for each direction of the field. An element's sites are numbered in the structure's order.", "The structure's stability wasn't tested in HSE06.", "The remaining notes are on the crystal's structure and ground state.", "r²SCAN puts Eu's filled 4f levels too high, which narrows the gap of a compound of divalent Eu or closes it, and its volume can be 5% too small. It also binds trivalent Eu too weakly, by about 0.6 eV for each Eu atom beyond its usual error, in our test against measurement.", "Beside the open 4f shell of trivalent Ce, Eu or Yb, the gap in r²SCAN usually opens at the 4f levels, and was 4 to 8 times too narrow in our tests on five oxides.", "r²SCAN can choose the wrong magnetic order, or give one to a crystal that really has none."], "caution": "Some of these results are doubtful; see the notes after them.", "values": {"electronic_permittivity": 3.1, "refractive_index": 1.76, "principal_refractive_indices": [1.706, 1.777, 1.794], "birefringence": 0.088, "reflectance_below_the_gap": 0.076, "electronic_polarisability_Å3_per_formula_unit": 9.85, "electronic_permittivity_tensor": [[3.07, 0, 0.15], [0, 3.16, 0], [0.15, 0, 3.06]], "born_charges_e": [{"site": "Eu", "mean": 4.0, "tensor": [[4.11, 0, 0.2], [0, 3.73, 0], [0.21, 0, 4.16]]}, {"site": "B1", "mean": 2.63, "tensor": [[2.6, 0, 0.08], [0, 2.54, 0], [0.07, 0, 2.75]]}, {"site": "B2", "mean": 2.34, "tensor": [[2.04, 0.49, 0.79], [0.45, 3.09, -0.42], [0.78, -0.38, 1.89]]}, {"site": "O1", "mean": -1.86, "tensor": [[-1.8, -0.67, -0.2], [-0.72, -1.87, -0.55], [-0.23, -0.59, -1.89]]}, {"site": "O2", "mean": -1.87, "tensor": [[-1.97, 0.5, -0.34], [0.5, -1.74, 0.4], [-0.28, 0.35, -1.91]]}, {"site": "O3", "mean": -1.93, "tensor": [[-1.62, 0.09, -0.39], [0.11, -2.61, -0.5], [-0.41, -0.54, -1.55]]}]}, "structure": {"cell": {"a": 9.807, "b": 8.146, "c": 6.275, "beta": 126.86}, "sites": [["Eu", "4e", 0, 0.2147, 0.25], ["B", "4e", 0, 0.7717, 0.25], ["B", "8f", 0.2326, 0.4339, 0.0935], ["O", "8f", 0.1005, 0.323, 0.9946], ["O", "8f", 0.1027, 0.1219, 0.7062], ["O", "8f", 0.2146, 0.4102, 0.5159]], "relaxed_in": "r²SCAN", "starting_structure": "a measured one from the Crystallography Open Database"}, "ground_state": {"method": "r²SCAN", "program": "dft", "energy_above_hull_meV_per_atom": 19, "magnetic_order": "ferromagnetic", "kind_of_order_is_decided_in_this_method": false}, "notes_on_the_results": {"notes": ["Where the gap without exact exchange is narrow or closed, as it is here, HSE06's electronic permittivity can be far off.", "The remaining notes are on the crystal's structure and ground state.", "Its Eu has a moment of about 6 μB, which marks it as trivalent, or nearly so. The real trivalent ion has no moment in its ground state, since its orbital moment, which is left out here, cancels its spin. r²SCAN also puts its one empty majority-spin 4f level at or just above the Fermi level, which closes any real gap or makes it far too narrow.", "The magnetic order is undecided, since the lowest states are too close to rank with confidence."]}, "run_times": {"this_property": ["HSE06 single point (20 atoms, 45 k-points, spin-polarised): 43 s on 16 vCPUs (AMD EPYC).", "HSE06 DFPT permittivity and Born charges with their ground state (20 atoms, 45 k-points, further k-points of its own for the field's response, spin-polarised): 4.5 min on 32 vCPUs (AMD EPYC).", "Together these used 2.6 vCPU-hours."]}}